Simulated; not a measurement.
{"material": "amorphous Ti₆₉Al₂₅B₆", "family": "amorphous metals", "design": {"base": "Ti", "second": "B", "second_percent": 6, "third": "Al", "third_percent": 25, "fourth": null, "fourth_percent": 0}, "nominal_atomic_percent": {"Al": 25.0, "B": 6.0, "Ti": 69.0}, "method": "One cell of this glass, which learned potentials quenched from the melt and DFT then relaxed. One cell's values scatter about the glass's. So fast a quench leaves more disorder than a real glass has, and the composition may really crystallise or unmix. VASP then calculated the cells in r²SCAN at one k-point, without spin. A cell counts as relaxed if no force is over 0.15 eV/Å. For the moduli, our DFT code relaxed the atoms of this cell further, to a tolerance of 0.01 eV/Å, in r²SCAN at one k-point, at VASP's volume and with spin treated as in VASP. Atoms moved by up to 0.21 Å, so the moduli are of a slightly different structure from the other values'. Our DFT code then relaxed the atoms again under each of six strains, at ±1%. A cell gives no moduli if an atom then moves by over 0.15 Å. One k-point is coarse for a metal, so a finer mesh could move the moduli either way. The moduli are Voigt's averages, an upper bound. Neighbours are counted within the mean of their solid-angle shells (but within 0.4 Å of the sum of their covalent radii for a pair of B or P with B, Si, P or Ge), and their means are over the atoms. The mean bond length is over all those pairs. The check against measurements used each kind of bond's median instead, and not this mean. The formation energy is from the elements' crystals and molecules, whose runs had their own cutoff and k-meshes, with no correction.", "check_against_measurements": {"summary": "Against measurements on amorphous metals, this method's mean error, and its root-mean-square error in a change, were: density 3% high and 9% (31 cases); Young's modulus 9% low and 17% (58 cases, and 2 with no value). Over amorphous materials of all sorts, they were 1% high and 2% for 50 bond lengths, and 1% high and 13% for 53 coordination numbers. No formation energy or thermal conductivity was compared. Magnetisations were compared almost only for alloys rich in Fe, Co and Ni. The spins start parallel, so a dilute alloy can keep a moment here and really be no ferromagnet, as Co₄₅Y₅₅ did, with 0.12 T. Moduli for which DFT relaxed the atoms under strain, as here, weren't compared with measurements. In those that were, a learned potential proposed how the atoms shift, which relaxes them less fully, and so gives stiffer values. So this record's method is probably further below measured moduli, on average, than that comparison shows.", "properties": {"density": {"bar": "missed, with an error in a change of 9%, against a bar of 5.5% and 80% for predicting no change", "least_change_taken_as_resolved": "10%"}, "Young's modulus": {"bar": "unchecked", "least_change_taken_as_resolved": "22%"}}}, "atoms_in_the_cell": {"Al": 24, "B": 6, "Ti": 67}, "density_g_per_cm3": 4.135, "youngs_modulus_gpa": 111.085, "mean_coordination": 11.876, "mean_bond_length_angstrom": 2.857, "formation_energy_ev_per_atom": -0.158, "bulk_modulus_gpa": 112.651, "shear_modulus_gpa": 41.585, "failures": [], "structure_from_the_learned_potential": {"cubic_cell_side_angstrom": 11.655, "positions_angstrom": {"Al": [[8.567, 11.267, 3.799], [3.044, 6.809, 9.136], [5.106, 8.331, 9.622], [11.627, 5.696, 9.417], [1.826, 9.638, 6.185], [5.515, 8.554, 2.336], [6.838, 11.164, 6.979], [5.302, 8.901, 6.972], [9.415, 7.675, 0.994], [1.268, 7.286, 1.127], [7.879, 9.777, 1.708], [2.753, 2.436, 7.011], [8.564, 2.188, 3.324], [8.554, 2.573, 7.892], [9.469, 6.18, 5.125], [10.807, 5.571, 0.287], [8.785, 1.708, 11.334], [9.911, 7.473, 7.704], [11.276, 10.468, 5.298], [1.536, 5.618, 4.455], [1.72, 2.904, 4.389], [4.165, 2.061, 4.863], [4.883, 1.3, 11.413], [5.996, 5.831, 1.961]], "B": [[4.429, 11.623, 4.076], [0.308, 10.934, 3.054], [0.3, 3.795, 11.32], [7.357, 5.645, 4.677], [6.348, 4.994, 5.984], [6.848, 7.072, 8.985]], "Ti": [[4.89, 10.076, 0.071], [0.552, 10.739, 9.987], [3.26, 7.017, 2.941], [8.69, 4.9, 2.836], [6.523, 9.847, 4.559], [6.813, 2.75, 1.31], [9.321, 0.548, 6.29], [5.961, 11.597, 2.285], [0.238, 9.864, 1.015], [5.368, 11.156, 9.2], [9.886, 3.732, 10.016], [2.075, 0.097, 4.447], [8.364, 0.205, 9.092], [10.886, 4.066, 4.317], [0.984, 1.34, 2.14], [2.992, 9.785, 8.513], [5.884, 2.692, 6.984], [5.419, 6.883, 4.784], [4.166, 7.097, 0.288], [0.861, 7.946, 8.143], [4.549, 4.03, 0.378], [5.124, 6.06, 7.573], [2.097, 5.288, 11.08], [6.119, 3.765, 3.946], [9.539, 10.138, 11.0], [4.112, 11.544, 6.583], [11.624, 7.628, 5.616], [1.614, 5.1, 7.263], [7.097, 11.28, 11.229], [10.511, 10.039, 8.045], [11.026, 1.214, 4.077], [3.66, 4.316, 2.899], [2.922, 7.257, 6.193], [11.481, 2.615, 6.526], [2.405, 8.94, 11.057], [10.262, 4.796, 7.364], [11.31, 8.169, 10.534], [3.92, 4.665, 5.618], [1.236, 8.791, 3.602], [11.525, 1.497, 11.268], [10.71, 1.192, 8.719], [6.939, 7.906, 11.503], [11.062, 6.594, 2.967], [2.326, 2.669, 0.011], [6.522, 1.004, 4.799], [5.756, 5.63, 10.358], [7.943, 7.544, 3.418], [9.969, 0.209, 1.595], [8.0, 5.006, 0.186], [3.044, 10.108, 2.179], [2.495, 11.622, 0.21], [8.847, 9.263, 5.866], [8.333, 3.742, 5.568], [7.512, 4.874, 8.285], [1.117, 4.411, 1.95], [1.01, 0.25, 7.267], [7.737, 9.185, 8.802], [3.916, 9.415, 4.528], [3.796, 1.576, 2.285], [10.349, 3.094, 1.448], [2.911, 0.874, 9.288], [8.924, 6.657, 9.987], [7.485, 7.02, 6.662], [3.863, 3.793, 9.22], [1.025, 3.097, 9.156], [6.604, 2.836, 10.026], [10.217, 9.3, 3.157]]}}, "structure_relaxed_by_dft": {"cubic_cell_side_angstrom": 11.632, "positions_angstrom": {"Al": [[8.643, 11.286, 3.8], [3.006, 6.78, 9.032], [5.064, 8.299, 9.541], [0.017, 5.749, 9.357], [1.934, 9.65, 6.05], [5.498, 8.548, 2.337], [7.006, 11.185, 7.008], [5.362, 8.908, 6.924], [9.297, 7.546, 1.054], [1.293, 7.304, 1.124], [7.916, 9.735, 1.785], [2.778, 2.459, 7.019], [8.54, 2.197, 3.246], [8.467, 2.509, 7.964], [9.503, 6.15, 5.157], [10.771, 5.554, 0.296], [8.651, 1.88, 11.475], [9.953, 7.403, 7.749], [11.268, 10.493, 5.299], [1.53, 5.594, 4.452], [1.733, 2.908, 4.347], [4.17, 2.134, 4.841], [4.783, 1.216, 11.386], [5.955, 5.863, 1.929]], "B": [[4.369, 0.057, 4.09], [0.353, 10.955, 2.939], [0.321, 3.776, 11.289], [7.404, 5.62, 4.765], [6.342, 4.953, 5.988], [6.826, 7.043, 8.986]], "Ti": [[4.764, 9.981, 0.043], [0.419, 10.633, 9.883], [3.253, 7.06, 3.021], [8.705, 4.888, 2.868], [6.707, 9.747, 4.585], [6.543, 2.611, 1.416], [9.364, 0.688, 6.225], [5.861, 11.414, 2.322], [0.167, 9.793, 0.931], [5.451, 11.132, 9.172], [9.899, 3.718, 10.024], [2.054, 0.147, 4.424], [8.435, 0.211, 9.295], [10.899, 4.062, 4.325], [0.987, 1.381, 2.082], [3.049, 9.847, 8.4], [5.902, 2.676, 6.943], [5.449, 6.86, 4.798], [4.122, 7.152, 0.319], [0.895, 8.171, 8.14], [4.539, 4.031, 0.345], [5.143, 6.069, 7.567], [2.113, 5.317, 11.064], [6.148, 3.84, 3.925], [9.404, 9.95, 11.051], [4.178, 11.595, 6.555], [0.03, 7.631, 5.591], [1.59, 5.102, 7.211], [7.054, 11.288, 11.355], [10.27, 10.067, 8.063], [11.01, 1.225, 3.988], [3.644, 4.291, 2.898], [2.939, 7.252, 6.125], [11.586, 2.574, 6.472], [2.276, 8.904, 10.86], [10.223, 4.681, 7.388], [11.117, 8.08, 10.52], [3.917, 4.688, 5.596], [1.204, 8.834, 3.542], [11.456, 1.492, 11.145], [10.73, 1.237, 8.603], [6.876, 7.978, 11.47], [11.075, 6.613, 2.961], [2.336, 2.655, 0.007], [6.483, 0.972, 4.743], [5.712, 5.636, 10.343], [7.897, 7.457, 3.455], [9.97, 0.168, 1.496], [7.918, 4.815, 0.217], [2.957, 10.008, 2.151], [2.347, 11.555, 0.26], [8.97, 9.136, 5.802], [8.347, 3.7, 5.57], [7.509, 4.828, 8.301], [1.117, 4.442, 1.944], [1.053, 0.194, 7.243], [7.689, 9.164, 8.815], [4.101, 9.477, 4.481], [3.807, 1.547, 2.294], [10.406, 3.115, 1.417], [2.836, 0.866, 9.321], [8.851, 6.583, 9.991], [7.524, 6.988, 6.695], [3.848, 3.818, 9.194], [1.034, 3.128, 9.141], [6.513, 2.814, 10.069], [10.235, 9.293, 3.126]]}}, "run_times": ["melt and quench on the learned potential PET-MAD-S 1.6, 6 runs (97 to 103 atoms): 4,488 to 9,000 s each on 4 vCPUs (AMD EPYC).", "tight r²SCAN relaxation in our DFT code, 6 runs (97 to 103 atoms): 24 to 69 s each on 16 vCPUs (AMD EPYC, Intel Xeon).", "r²SCAN relaxations in our DFT code at a strain of each sign, 15 runs (97 to 103 atoms): 46 to 159 s each on 16 vCPUs (AMD EPYC, Intel Xeon)."]}